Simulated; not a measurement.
{"formula": "RbGeB3O7", "space_group": "Pna2_1", "property": "relaxed structure and formation energy", "method": {"name": "r²SCAN", "program": "dft", "known_error": "On oxides and halides in our tests, it missed measured formation enthalpies by 0.07 eV per atom and volumes by 1% on average. Its competing phases and elements may have used any of our builds. Put on one zero, their energies agreed within 0.13 meV per atom in nine of ten, but about one magnetic run in fifty ended in another state."}, "notes": ["A learned potential took the relaxation's first steps, and DFT finished it. No distortion of lower symmetry was looked for, except any that an order of spins or orbitals brings, so the crystal may be unstable against one.", "The hull is built from a list of measured and predicted phases of these elements, in the same method. Most of those were relaxed by a learned potential and then loosely by DFT, which in a few left the potential's cell as it was.", "A label such as B1 counts that element's sites, in the structure's order.", "The formation energy is relative to bcc Rb, diamond Ge, α-rhombohedral B and O₂ molecules.", "Our list of phases has no other structure of this formula, so none was compared.", "The gap in r²SCAN is typically 20 to 30% too narrow, by our tests."], "values": {"formation_energy_eV_per_atom": -2.396, "energy_above_hull_meV_per_atom": 0, "cohesive_energy_eV_per_atom": 5.99, "band_gap_eV": 5.49, "gap_is_direct": true, "least_direct_gap_eV": 5.49, "density_g_per_cm3": 3.23, "volume_Å3_per_atom": 12.95, "magnetic_order": "none", "dimensions_of_bonding": 3, "is_polar": true, "nearest_neighbours_Å": {"B–O": 1.35, "Ge–O": 1.73, "Rb–O": 2.87}, "neighbours": {"Rb": "10 O at 2.87 to 3.63 Å [1 more O at 3.75 Å]", "Ge": "4 O at 1.73 to 1.77 Å [GeO₄ tetrahedron, angles 105 to 113°]", "B1": "4 O (1 at 1.46, 2 at 1.47 and 1 at 1.49 Å)", "B2 and B3": "3 O at 1.35 to 1.40 Å", "O1 and O3": "2 B at 1.35 to 1.49 Å (123 to 124° apart) and 1 Rb at 2.87 to 2.98 Å", "O2 and O5": "1 B at 1.37 to 1.47 Å, 1 Ge at 1.74 to 1.77 Å (B–O–Ge 118 to 123°) and 2 Rb at 2.94 to 3.34 Å", "O4 and O7": "1 B at 1.37 to 1.46 Å, 1 Ge at 1.73 to 1.76 Å (B–O–Ge 121 to 136°) and 1 Rb at 3.06 to 3.35 Å", "O6": "2 B at 1.38 and 1.40 Å (118° apart) and 2 Rb at 3.05 and 3.63 Å"}, "shortest_distances_of_other_pairs_Å": {"Rb–B": 3.27, "Rb–Ge": 3.67}, "lowest_mixture_of_other_formulas": [{"formula": "Rb5B19O31", "space_group": "C2/c", "share_of_atoms": 0.655, "formation_energy_eV_per_atom": -2.592, "structure_is_from": "the Materials Project"}, {"formula": "Rb2Ge3B2O10", "space_group": "C2", "share_of_atoms": 0.202, "formation_energy_eV_per_atom": -2.158, "structure_is_by_analogy": true}, {"formula": "GeO2", "space_group": "P4_2/mnm", "share_of_atoms": 0.143, "formation_energy_eV_per_atom": -1.818, "structure_is_from": "the Materials Project"}], "energy_above_that_mixture_meV_per_atom": -2}, "measured": ["Measured at an unlisted temperature: a = 9.352 Å, b = 9.457 Å and c = 6.962 Å (Zhang et al., Inorganic Chemistry, 2011; COD 4324555). The relaxed volume is 0.9% larger. In the measured cell, the relaxed fractional coordinates put every atom within 0.04 Å of its measured place.", "Measured: volume 12.83 Å³/atom (293 K, diffraction)."], "structure": {"cell": {"a": 9.402, "b": 9.477, "c": 6.974}, "sites": [["Rb", "4a", 0.0166, 0.1729, 0], ["Ge", "4a", 0.241, 0.6007, 0.0175], ["B", "4a", 0.026, 0.2756, 0.5524], ["B", "4a", 0.1506, 0.4254, 0.3113], ["B", "4a", 0.1763, 0.4829, 0.6427], ["O", "4a", 0.0616, 0.3187, 0.3554], ["O", "4a", 0.0861, 0.1353, 0.5916], ["O", "4a", 0.0846, 0.3799, 0.6922], ["O", "4a", 0.1273, 0.7374, 0.0771], ["O", "4a", 0.1916, 0.4385, 0.1229], ["O", "4a", 0.2037, 0.5151, 0.4503], ["O", "4a", 0.2511, 0.0669, 0.2691]], "relaxed_in": "r²SCAN", "before_relaxation": {"source": "a measured one from the Crystallography Open Database", "space_group": "Pna2_1", "cell": {"a": 9.352, "b": 9.457, "c": 6.962}, "sites": [["Rb", "4a", 0.0142, 0.1743, 0], ["Ge", "4a", 0.2432, 0.5998, 0.0162], ["B", "4a", 0.0241, 0.2767, 0.5531], ["B", "4a", 0.151, 0.4245, 0.3109], ["B", "4a", 0.1783, 0.4806, 0.6429], ["O", "4a", 0.0622, 0.3191, 0.3539], ["O", "4a", 0.0838, 0.1349, 0.5908], ["O", "4a", 0.0842, 0.3802, 0.6925], ["O", "4a", 0.1296, 0.7363, 0.0751], ["O", "4a", 0.1923, 0.4396, 0.1233], ["O", "4a", 0.2034, 0.5151, 0.4505], ["O", "4a", 0.2484, 0.0649, 0.2685]]}}, "notes_on_the_results": {"notes": ["Through its 4 O, Ge shares corners with 4 B. Through its 4 O, B1 shares corners with 2 Ge and 2 B (B–O–B 123 to 124°). Through their 3 O, B2 and B3 each share corners with 1 Ge and 2 B (B–O–B 118 to 124°). That count leaves out Rb.", "The relaxed crystal is itself among the listed phases, one from the Materials Project, and the Materials Project or the COD lists a sample in its space group.", "No moments survive from a start with parallel spins.", "The band gap is direct, at Γ."]}, "run_times": {"relaxation_and_ground_state": ["The learned potential PET-MAD, first guess at the structure, which DFT may not use (48 atoms): 20 s on 4 vCPUs (AMD EPYC).", "r²SCAN single point, 2 runs (48 atoms): 22 s (16 k-points, spin-polarised) and 24 s (72 k-points) on 16 vCPUs (AMD EPYC).", "r²SCAN relaxation (48 atoms, 16 k-points, 6 steps): 24 s on 16 vCPUs (AMD EPYC).", "r²SCAN single point with band energies, 2 runs (48 atoms, 16 k-points): 11 s (bands at 4 k-points) and 39 s (bands at 54 k-points) on 16 vCPUs (AMD EPYC).", "Together these used 33 vCPU-minutes."]}}